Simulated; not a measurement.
{"formula": "TiFeRuSi", "space_group": "F-43m", "property": "point defect", "of": {"defect": "interstitial H"}, "method": {"name": "HSE06 supercell at one k-point, with the atoms held where r²SCAN left them after a search in PBEsol, and corrected for its size", "program": "VASP 6.6.1, with our DFT code for the band gap and the permittivities, and pydefect 0.10.1 for the correction", "known_error": "Hydrogen's levels were 0.09 eV from measured ones on average in eight semiconductors."}, "notes": ["Only its likeliest places were calculated, so a lower one may have been missed. Only the nearest neighbours are listed, so longer bonds may be left out.", "HSE06 may make the gap of a non-magnetic compound of Fe far too wide, as it does pyrite's by over 1 eV, so levels may lie nearer one edge or both than is given.", "The remaining notes are on the crystal's structure and ground state.", "r²SCAN puts the magnetic metals Cr, Fe and Co too low in energy beside many of their compounds, so one that has been made can seem unstable, most of all where that element is among its competing phases.", "In an intermetallic compound, boride, carbide or silicide of a transition metal, the gap in r²SCAN can be too wide as well as too narrow."], "structure": {"cell": {"a": 5.821}, "sites": [["Ti", "4a", 0, 0, 0], ["Fe", "4c", 0.25, 0.25, 0.25], ["Ru", "4d", 0.75, 0.75, 0.75], ["Si", "4b", 0.5, 0.5, 0.5]], "relaxed_in": "r²SCAN", "starting_structure": "a calculated one from the Open Quantum Materials Database"}, "values": {"host_band_gap_eV": 1.37, "stable_charges": [1, 0], "transition_levels": [{"charges": "+1/0", "above_valence_band_eV": 0.84, "below_conduction_band_eV": 0.53}]}, "ground_state": {"method": "r²SCAN", "program": "our DFT code", "energy_above_hull_meV_per_atom": 39, "magnetic_order": "none"}, "notes_on_the_results": {"notes": ["Charges from +1 to −1 were calculated, in a supercell of 64 atoms whose images lie 10.1 Å apart. There, at one mean-value k-point, away from Γ, VASP relaxed 13 defect structures with PBEsol, and then, with r²SCAN, the best at each charge that the defect held. A relaxation stops, often at its first step in the second functional, once it is predicted to gain under 4 meV more in the first or 8 meV in the second, and that gain is counted. One that runs out of steps may have up to 50 meV left. The size correction (after Kumagai and Oba) uses a static permittivity of 52.", "VASP then ran HSE06 on two of the defect's structures and on the perfect cell, with the atoms held. Those are the states that were stable in r²SCAN or might become so, and the hybrid hasn't tested any other charge. The valence-band top is the perfect cell's highest level, moved by r²SCAN's step from its k-point to the true top, and the gap of 1.4 eV is HSE06's by our DFT code.", "As the Fermi level rises through the gap, the defect's charge goes from +1 to 0. (+1/0) lies 0.84 eV above the valence-band top and 0.53 eV below the conduction-band bottom. No negative state was found to be stable in the gap.", "Counting from the valence-band top, the study from r²SCAN's energies, in the same gap, has (+1/0) shallow, under 0.01 eV from the conduction-band bottom by a hydrogen-like model.", "At a charge of +1, it has 1 Fe at 1.55 Å, 1 Ru at 1.70 Å and 1 Si at 1.78 Å. At a charge of 0, with one unpaired electron and 57% of the atoms' spin on two Fe, it has 1 Fe at 1.55 Å, 1 Ru at 1.70 Å and 1 Si at 1.78 Å."]}, "run_times": {"this_property": ["Our DFT code, r²SCAN single point (4 atoms, 6×6×6 k-mesh): 5 s on 4 vCPUs (AMD EPYC).", "Our DFT code, HSE06 single point with band energies (4 atoms, 7×7×7 k-mesh, bands at 2 k-points): 20 s on 16 vCPUs (AMD EPYC).", "Our DFT code, r²SCAN single point with band energies (4 atoms, 7×7×7 k-mesh, bands at 4 k-points): 5 s on 4 vCPUs (AMD EPYC).", "Our DFT code, r²SCAN DFPT Γ-point phonons, permittivity and Born charges with their ground state (4 atoms, 9×9×9 k-mesh, further k-points of its own for the field's response): 31 s on 4 vCPUs (AMD EPYC).", "pydefect, finite-size charge corrections, 14 runs: 2 to 3 s each on 4 vCPUs (AMD EPYC), summing to 33 s.", "Its runs, timed or not, include those on the perfect crystal, and the semilocal search for the defect's structures."]}}